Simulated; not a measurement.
{"material": "amorphous SiO₂", "defect": "Pb in place of Si", "method": "These results are calculated by density functional theory, in the hybrid HSE06 unless a key names another functional. The film is modelled by 6 periodic cells, with no surface, which were chosen from 12 for a low energy, a wide gap and few dangling bonds. First the learned potential PET-MAD-S 1.6 quenched them from the melt at about 80 K/ps, with springs to keep hot anions from pairing. r²SCAN then aged each by keeping whichever of over 100 local disturbances lowered it, and r²SCAN+rVV10 relaxed it to zero stress. Plain r²SCAN then relaxed its atoms once more. Each site is a random Si atom of a cell. The film only relaxes about the defect, and isn't melted or annealed with it, so an impurity that was there during growth may be bonded otherwise. Our plane-wave PAW DFT code relaxed each charge at fixed volume and spin, first in r²SCAN (500 eV) from distorted starts and from the neighbouring charges' structures, and then in HSE06 (450 eV) from the best of those, at the k-point (¼, ¼, ¼), with Γ too for the band edges. Spin–orbit coupling and zero-point motion are left out. Charged cells have Kumagai and Oba's correction, and vertical levels that of Gake et al., both in our own code, with the film's dielectric constants from perturbation theory in r²SCAN, at Γ in one to three of its cells.", "known_error": "In our tests, mostly on vacancies, H and main-group guests in oxides and nitrides, a site's thermodynamic level in HSE06 moved by 0.05 eV in VASP at the same structures (root mean square), by 0.2 in a cell four times as large, and by 0.2 with 60% more starts, which moved a mean of six sites by 0.1. Most hardly moved, and a few by 1 eV or more. Those starts moved HSE06's vertical levels by 0.4 eV, and formation energies in both HSE06 and r²SCAN by 0.2, apart from two sites in Si₃N₄. Where we compared them, HSE06's gaps of such cells lay from about 1.5 eV under measured ones (SiO₂ and AlN) to about 1 over (Nb₂O₅), so whether a level near an edge is in a real film's gap isn't settled.", "check_against_measurements": "In HSE06, eleven vertical levels in amorphous oxides were 0.9 eV from measured absorption, photoemission and detrapping energies (root mean square), which misses our bar of 0.6, though an absorption also has the attraction that these leave out. The error in a change was 1.2 eV, against 2.1 for predicting none. HSE06's thermodynamic levels in two silicate glasses failed against redox potentials in melts: under 80% of pairs were in order, and changes were worse than predicting none. A melt compensates each charge and these cells don't, and the errors follow the defect's charge, by about 1 eV for each unit.", "warnings": ["Some of these results are doubtful; see the notes after them."], "definitions": "A level is the Fermi level at which two relaxed charges are equal in energy, whatever barrier lies between them. A vertical level keeps the atoms of its first charge, and has no attraction between electron and hole. Each method's edges are its own highest filled and lowest empty levels of the same cell with nothing added. They can be tail states, and they and the film's own traps can lie on the miscoordinated atoms that a fast quench leaves. U is the level at which a charge gains an electron less that at which it loses one. It is given only at sites where every carrier is on or beside the defect, and the spin on the Pb changes in both steps with no bond between anions made or broken, so its mean needn't be the difference of the mean levels. A carrier counts as spread if under about half of it lies in a sphere of 15 atoms' volume. So small a cell can't hold a shallow, hydrogen-like state. A state with no unpaired electron is spin-restricted. Each method has its own state of each charge, which is the lowest that it found, except that one with a spread carrier has to be 0.7 eV lower to count, and one with a carrier trapped elsewhere 0.5 eV. Charges that weren't tried can be lower, as the film itself can trap further carriers. A bond is any contact within 0.45 Å of the covalent radii's sum that no third atom bridges at over 80°. Formation energies have the Fermi level at the method's own valence edge, and exchange atoms with fcc Pb and Si. They leave out what the glass itself gained, where undoing the defect shows a gain. If the Pb held all the change, its formal valence would be the charge plus 4. An atom's spin or share is that in its Voronoi cell.", "charges_tried": ["+1", "0", "−1", "−2"], "site": "3 of 6", "place_angstrom": [4.03, 0.35, 10.66], "bonds_of_the_Si_that_was_there_in_r2scan": "O at 1.60, O at 1.60, O at 1.61, O at 1.62 Å", "the_host_cells_atoms_by_number_of_bonds_in_r2scan": {"O": {"2": 72}, "Si": {"4": 36}}, "structure_before_relaxing_made_from_the_r2scan_host": {"lattice_angstrom": [[11.573, 0.278, -0.173], [0.278, 11.647, -0.398], [-0.173, -0.398, 12.012]], "positions_angstrom": {"O1": [11.55, 1.8, 0.83], "O2": [6.22, 11.76, 7.34], "O3": [9.06, 4.94, 7.55], "O4": [9.46, 1.67, 4.5], "O5": [2.82, 9.29, 10.07], "O6": [7.83, 0.16, 9.58], "O7": [5.97, 9.45, 3.18], "O8": [5.04, 8.09, 9.3], "O9": [9.36, 8.62, 0.98], "O10": [10.92, 0.62, 6.37], "O11": [7.13, 5.08, 9.16], "O12": [0.29, 8.32, 0.13], "O13": [6.18, 2.17, 6.28], "O14": [11.46, 4.52, 8.47], "O15": [6.84, 6.25, 6.73], "O16": [9.42, 6.23, 2.07], "O17": [9.95, 2.42, 8.13], "O18": [7.97, 3.73, 5.26], "O19": [4.25, 6.67, 6.3], "O20": [4.4, 7.66, 2.12], "O21": [3.64, 11.32, 11.55], "O22": [7.16, 9.54, 8.37], "O23": [1.06, 10.72, 11.32], "O24": [9.03, 8.34, 3.58], "O25": [0.81, 1.28, 8.5], "O26": [10.84, 4.31, 1.14], "O27": [2.21, 3.88, 9.85], "O28": [11.27, 8.5, 5.04], "O29": [9.69, 3.98, 3.41], "O30": [7.28, 8.12, 10.61], "O31": [9.84, 0.25, 11.17], "O32": [7.1, 7.46, 2.0], "O33": [9.38, 9.54, 9.69], "O34": [6.67, 11.41, 4.75], "O35": [1.03, 6.26, 1.43], "O36": [5.77, 2.05, 1.22], "O37": [2.91, 9.65, 0.79], "O38": [0.55, 5.64, 10.83], "O39": [10.62, 11.47, 8.32], "O40": [3.7, 2.53, 2.79], "O41": [3.81, 9.52, 7.5], "O42": [4.88, 0.26, 3.14], "O43": [10.87, 10.9, 0.81], "O44": [11.3, 9.16, 2.58], "O45": [2.97, 0.24, 9.46], "O46": [2.83, 4.79, 7.46], "O47": [3.2, 2.32, 7.94], "O48": [2.83, 7.27, -0.07], "O49": [8.33, 0.5, 6.56], "O50": [5.54, 6.06, 10.92], "O51": [5.14, 8.74, -0.09], "O52": [2.07, 9.24, 5.57], "O53": [10.55, 3.68, 5.95], "O54": [6.18, 2.53, 3.71], "O55": [4.28, 10.4, 4.9], "O56": [2.76, 7.27, 8.41], "O57": [4.34, 1.89, 10.96], "O58": [8.51, 7.28, 8.47], "O59": [1.81, 7.33, 3.75], "O60": [1.57, 6.69, 6.22], "O61": [5.64, 11.17, 9.85], "O62": [9.91, 10.68, 4.3], "O63": [0.06, 3.0, 11.02], "O64": [4.72, 4.18, 9.17], "O65": [2.75, 4.99, 2.92], "O66": [5.87, 7.0, 4.3], "O67": [11.7, 5.56, 3.37], "O68": [1.82, 3.33, 1.11], "O69": [5.49, 4.56, 5.28], "O70": [2.43, 0.01, 6.89], "O71": [6.23, 3.59, 11.29], "O72": [4.28, 4.17, 0.85], "Si73": [10.28, 3.91, 7.55], "Si74": [9.55, 11.15, 9.48], "Si75": [2.54, 10.13, 11.44], "Si76": [1.23, 6.99, 0.02], "Si77": [10.85, 9.31, 1.02], "Si78": [2.36, 0.97, 8.18], "Si79": [3.82, 8.29, 0.74], "Si80": [5.73, 7.65, 10.69], "Si81": [1.28, 7.89, 5.18], "Si82": [9.57, 0.42, 5.51], "Si83": [10.37, 9.19, 3.91], "Si84": [8.11, 8.6, 9.3], "Si85": [7.85, 5.89, 7.96], "Si86": [3.59, 8.6, 8.82], "Si87": [5.63, 6.13, 5.65], "Si88": [6.75, 11.07, 8.69], "Si89": [8.7, 7.67, 2.13], "Si90": [5.91, 4.7, 10.13], "Si91": [0.65, 4.19, 10.08], "Si92": [2.87, 6.34, 7.09], "Si93": [5.47, 10.8, 3.89], "Si94": [10.89, 1.11, 7.92], "Si95": [5.82, 7.87, 2.92], "Si96": [3.24, 10.19, 6.12], "Si97": [6.72, 0.65, 6.44], "Si98": [0.32, 3.05, 0.6], "Si99": [9.45, 3.27, 4.8], "Si100": [10.43, 5.05, 2.49], "Si101": [5.29, 3.13, 0.09], "Si102": [1.47, 5.98, 2.95], "Si103": [3.26, 3.78, 8.63], "Si104": [3.12, 3.77, 1.92], "Si105": [5.14, 1.8, 2.71], "Si106": [6.44, 3.27, 5.12], "Si107": [11.2, 0.36, 0.21], "Pb108": [4.03, 0.35, 10.66]}}, "gap_in_hse06_ev": 7.48, "gap_in_r2scan_ev": 6.37, "levels": [{"charges": "+1/0", "above_valence_edge_in_hse06_ev": 0.24, "below_conduction_edge_in_hse06_ev": 7.24, "above_valence_edge_in_r2scan_ev": -0.27, "notes_on_hse06": ["Here the spin changes on the atoms beside the Pb, and hardly on the Pb itself."]}, {"charges": "0/−1", "above_valence_edge_in_hse06_ev": 4.31, "below_conduction_edge_in_hse06_ev": 3.17, "above_valence_edge_in_r2scan_ev": 3.25}, {"charges": "−1/−2", "above_valence_edge_in_hse06_ev": 4.96, "below_conduction_edge_in_hse06_ev": 2.52, "above_valence_edge_in_r2scan_ev": 4.12}], "vertical_levels": [{"from_charge": "+1", "to_charge": "0", "above_valence_edge_in_hse06_ev": 1.86, "below_conduction_edge_in_hse06_ev": 5.62}, {"from_charge": "0", "to_charge": "−1", "above_valence_edge_in_hse06_ev": 5.96, "below_conduction_edge_in_hse06_ev": 1.52}, {"from_charge": "−1", "to_charge": "0", "above_valence_edge_in_hse06_ev": 2.65, "below_conduction_edge_in_hse06_ev": 4.83}, {"from_charge": "−1", "to_charge": "−2", "above_valence_edge_in_hse06_ev": 6.62, "below_conduction_edge_in_hse06_ev": 0.86}, {"from_charge": "−2", "to_charge": "−1", "above_valence_edge_in_hse06_ev": 3.33, "below_conduction_edge_in_hse06_ev": 4.15}], "u_by_charge_in_hse06_ev": {"−1": 0.66}, "states_in_hse06": [{"charge": "+1", "unpaired_electrons": 1, "carriers": "on or beside the defect", "lowest_of_the_charges_tried_at_fermi_levels": "below 0.24 eV", "formation_energy_in_r2scan_ev": 8.75, "correction_included_in_hse06_ev": 0.56, "bonds_of_the_added_Pb": "O at 1.97, O at 1.97, O at 2.00, O at 2.19 Å", "atoms_with_most_spin": [{"atom": "O21", "spin": 0.79, "from_the_added_atom_angstrom": 2.2, "bonds": "Si at 1.68, Pb at 2.19 Å"}, {"atom": "O37", "spin": 0.14, "from_the_added_atom_angstrom": 4.3, "bonds": "Si at 1.63, Si at 1.66 Å"}], "other_minima": [{"uncorrected_energy_over_this_in_hse06_ev": 0.27, "unpaired_electrons": 1}], "unpaired_electrons_tried_in_either_method": [1], "starts": {"HSE06": 3, "r²SCAN": 9}, "largest_force_ev_per_angstrom": 0.027, "relaxed_positions_of_atoms_that_moved_over_0.15_angstrom": {"O6": [8.04, 0.13, 9.39], "O8": [5.09, 8.28, 9.25], "O10": [10.82, 0.47, 6.43], "O16": [9.29, 6.13, 1.99], "O21": [3.36, 11.37, 11.69], "O22": [7.36, 9.48, 8.18], "O23": [0.92, 10.65, 11.24], "O25": [0.81, 1.45, 8.27], "O27": [2.18, 4.03, 9.76], "O31": [9.72, 0.15, 11.3], "O33": [9.51, 9.49, 9.61], "O34": [6.46, 11.43, 4.84], "O35": [1.22, 6.21, 1.47], "O36": [5.62, 2.14, 1.21], "O39": [10.9, 11.52, 8.51], "O40": [3.67, 2.54, 2.95], "O45": [2.73, 0.13, 9.42], "O47": [3.33, 2.29, 8.11], "O50": [5.52, 6.21, 10.83], "O52": [1.89, 9.33, 5.61], "O55": [4.13, 10.31, 4.75], "O57": [3.92, 2.42, 11.23], "O61": [6.03, 10.93, 9.92], "O62": [9.76, 10.6, 4.35], "O65": [2.58, 4.92, 3.24], "O67": [11.54, 5.72, 3.36], "O71": [6.12, 3.76, 11.41], "O72": [4.28, 4.41, 1.24], "Si74": [9.7, 11.11, 9.49], "Si75": [2.38, 10.05, 11.33], "Si80": [5.78, 7.78, 10.62], "Si84": [8.24, 8.56, 9.21], "Si88": [6.99, 10.99, 8.58], "Si101": [5.16, 3.43, 0.31], "Si104": [3.06, 3.82, 2.18], "Pb108": [4.33, 0.63, 10.52]}}, {"charge": "0", "unpaired_electrons": 0, "lowest_of_the_charges_tried_at_fermi_levels": "above 0.24 eV and below 4.31 eV", "formation_energy_in_r2scan_ev": 8.49, "bonds_of_the_added_Pb": "O at 1.99, O at 2.00, O at 2.00, O at 2.00 Å", "unpaired_electrons_tried_in_either_method": [0], "starts": {"HSE06": 1, "r²SCAN": 7}, "largest_force_ev_per_angstrom": 0.014, "relaxed_positions_of_atoms_that_moved_over_0.15_angstrom": {"O6": [8.07, 0.18, 9.36], "O8": [5.1, 8.34, 9.26], "O21": [3.47, 11.31, 11.87], "O22": [7.35, 9.54, 8.21], "O25": [0.82, 1.49, 8.2], "O30": [7.32, 8.26, 10.55], "O33": [9.51, 9.53, 9.61], "O36": [5.64, 2.14, 1.17], "O39": [10.91, 11.53, 8.44], "O45": [2.72, 0.17, 9.33], "O50": [5.55, 6.24, 10.79], "O52": [1.93, 9.37, 5.55], "O55": [4.2, 10.32, 4.79], "O57": [4.06, 2.43, 11.09], "O60": [1.58, 6.82, 6.32], "O61": [6.07, 11.06, 9.94], "O65": [2.61, 4.93, 3.18], "O67": [11.58, 5.67, 3.38], "O70": [2.52, 0.14, 6.73], "O71": [6.17, 3.82, 11.41], "O72": [4.3, 4.39, 1.18], "Si74": [9.72, 11.15, 9.46], "Si78": [2.36, 1.06, 8.05], "Si80": [5.76, 7.83, 10.64], "Si88": [6.98, 11.06, 8.61], "Si101": [5.19, 3.42, 0.24], "Si104": [3.08, 3.82, 2.12], "Pb108": [4.14, 0.48, 10.71]}}, {"charge": "−1", "unpaired_electrons": 1, "carriers": "on or beside the defect", "lowest_of_the_charges_tried_at_fermi_levels": "above 4.31 eV and below 4.96 eV", "formation_energy_in_r2scan_ev": 11.74, "correction_included_in_hse06_ev": 0.25, "bonds_of_the_added_Pb": "O at 2.08, O at 2.09, O at 2.15, O at 2.16 Å", "atoms_with_most_spin": [{"atom": "Pb108", "spin": 0.35}, {"atom": "O57", "spin": 0.27, "from_the_added_atom_angstrom": 2.2, "bonds": "Si at 1.59, Pb at 2.16 Å"}, {"atom": "O61", "spin": 0.23, "from_the_added_atom_angstrom": 2.2, "bonds": "Si at 1.59, Pb at 2.15 Å"}], "unpaired_electrons_tried_in_either_method": [1], "starts": {"HSE06": 1, "r²SCAN": 12}, "largest_force_ev_per_angstrom": 0.012, "relaxed_positions_of_atoms_that_moved_over_0.15_angstrom": {"O2": [6.32, 11.61, 7.33], "O3": [8.9, 4.7, 7.55], "O6": [7.99, -0.02, 9.43], "O14": [11.28, 4.5, 8.59], "O16": [9.33, 6.2, 1.94], "O21": [3.69, 11.36, 11.76], "O22": [7.49, 9.33, 8.09], "O25": [0.81, 1.36, 8.33], "O27": [2.13, 4.05, 9.74], "O33": [9.55, 9.39, 9.64], "O35": [1.22, 6.23, 1.47], "O36": [5.59, 2.21, 1.27], "O39": [10.81, 11.36, 8.3], "O40": [3.62, 2.54, 3.03], "O57": [3.74, 2.56, 11.36], "O58": [8.67, 7.06, 8.51], "O61": [5.94, 10.57, 9.76], "O65": [2.55, 4.96, 3.32], "O67": [11.54, 5.78, 3.37], "O68": [1.82, 3.38, 1.34], "O70": [2.51, 0.11, 6.81], "O71": [6.06, 3.74, 11.46], "O72": [4.29, 4.47, 1.4], "Si74": [9.71, 11.02, 9.43], "Si84": [8.28, 8.46, 9.2], "Si88": [6.95, 10.79, 8.56], "Si101": [5.04, 3.47, 0.35], "Si102": [1.4, 6.06, 3.05], "Si104": [3.05, 3.84, 2.26], "Pb108": [4.48, 0.66, 10.65]}}, {"charge": "−2", "unpaired_electrons": 0, "carriers": "on or beside the defect", "lowest_of_the_charges_tried_at_fermi_levels": "above 4.96 eV", "formation_energy_in_r2scan_ev": 15.86, "correction_included_in_hse06_ev": 1.27, "bonds_of_the_added_Pb": "O at 2.15, O at 2.15, O at 2.24, O at 2.52 Å", "unpaired_electrons_tried_in_either_method": [0, 2], "starts": {"HSE06": 1, "r²SCAN": 19}, "largest_force_ev_per_angstrom": 0.03, "relaxed_positions_of_atoms_that_moved_over_0.15_angstrom": {"O2": [6.43, 11.5, 7.26], "O3": [8.87, 4.61, 7.54], "O4": [9.63, 1.72, 4.37], "O5": [3.1, 9.42, 10.05], "O6": [7.66, -0.39, 9.75], "O8": [5.1, 7.72, 9.12], "O11": [7.02, 4.93, 9.17], "O13": [6.07, 2.06, 6.33], "O14": [11.27, 4.47, 8.59], "O16": [9.38, 6.25, 1.9], "O17": [9.92, 2.25, 8.14], "O18": [7.94, 3.52, 5.32], "O21": [3.76, 11.44, 11.75], "O22": [7.53, 9.14, 8.0], "O25": [0.71, 1.05, 8.57], "O26": [10.82, 4.21, 1.29], "O27": [2.1, 4.13, 9.84], "O29": [9.57, 4.19, 3.54], "O30": [7.33, 8.01, 10.47], "O31": [9.92, 0.05, 11.04], "O33": [9.55, 9.24, 9.65], "O35": [1.19, 6.24, 1.47], "O36": [5.62, 2.25, 1.28], "O38": [0.4, 5.7, 10.91], "O39": [10.39, 11.29, 8.17], "O40": [3.62, 2.53, 3.01], "O41": [4.05, 9.68, 7.24], "O45": [3.07, 0.34, 9.38], "O46": [2.91, 5.1, 7.59], "O47": [2.84, 2.53, 7.89], "O49": [8.33, 0.61, 6.36], "O51": [5.21, 8.69, -0.23], "O52": [2.02, 9.4, 5.55], "O55": [4.14, 10.57, 4.71], "O56": [2.89, 7.77, 8.24], "O57": [3.68, 2.54, 11.4], "O58": [8.69, 6.91, 8.53], "O61": [5.42, 10.08, 9.24], "O63": [0.1, 3.08, 11.15], "O65": [2.55, 4.96, 3.31], "O67": [11.54, 5.79, 3.38], "O68": [1.78, 3.38, 1.37], "O70": [2.41, 0.17, 6.81], "O71": [6.07, 3.63, 11.44], "O72": [4.29, 4.48, 1.42], "Si73": [10.21, 3.75, 7.6], "Si74": [9.51, 10.88, 9.46], "Si75": [2.77, 10.27, 11.39], "Si80": [5.77, 7.56, 10.56], "Si84": [8.29, 8.32, 9.18], "Si85": [7.79, 5.68, 7.97], "Si86": [4.02, 8.96, 8.76], "Si88": [6.76, 10.5, 8.48], "Si92": [2.96, 6.63, 7.14], "Si94": [10.83, 0.92, 7.9], "Si96": [3.24, 10.36, 6.04], "Si101": [4.99, 3.46, 0.33], "Si102": [1.41, 6.07, 3.05], "Si103": [3.15, 3.91, 8.65], "Si104": [3.04, 3.84, 2.25], "Si107": [11.31, 0.32, 0.09], "Pb108": [4.74, 0.71, 10.67]}}], "notes_on_the_results": {"warnings": ["HSE06 often shares a hole between two O in silica, as at five of our six sites of Al there, where spin resonance finds it on one."]}}